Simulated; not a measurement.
{"formula": "BaSrAgBi", "space_group": "F-43m", "property": "dielectric response", "method": {"name": "r²SCAN perturbation theory for the field, and r²SCAN+rVV10 finite displacements for the vibrations, at 0 K", "program": "dft", "known_error": "In our tests against measurements, in r²SCAN, electronic permittivities over 5, in transition metals' compounds, were typically 16% too high (12 crystals), and static ones over 40 were from 6 to 130% too high, the largest worst (8, mostly measured at room temperature)."}, "notes": ["The indices and the reflectance, at normal incidence, hold well below the gap and above the vibrations, and the polarisability is by Clausius and Mossotti's relation.", "The listed frequencies are harmonic, at Γ and transverse, with each degenerate set given once. Stability away from Γ wasn't calculated.", "The static permittivity is for a cell that keeps its shape, so it leaves out any part from a piezoelectric strain."], "caution": "Some of these results are doubtful; see the notes after them.", "structure": {"cell": {"a": 8.171}, "sites": [["Ba", "4a", 0, 0, 0], ["Sr", "4b", 0.5, 0.5, 0.5], ["Ag", "4c", 0.25, 0.25, 0.25], ["Bi", "4d", 0.75, 0.75, 0.75]], "relaxed_in": "r²SCAN+rVV10", "starting_structure": "a calculated one from the Alexandria database"}, "values": {"static_permittivity": 43.2, "electronic_permittivity": 29.9, "ionic_permittivity": 13.3, "refractive_index": 5.47, "principal_refractive_indices": [5.47, 5.47, 5.47], "birefringence": 0.0, "reflectance_below_the_gap": 0.477, "electronic_polarisability_Å3_per_formula_unit": 29.5, "static_permittivity_tensor": [[43.2, 0, 0], [0, 43.2, 0], [0, 0, 43.2]], "electronic_permittivity_tensor": [[29.9, 0, 0], [0, 29.9, 0], [0, 0, 29.9]], "born_charges_e": [{"site": "Ba", "mean": 2.99}, {"site": "Sr", "mean": 2.88}, {"site": "Ag", "mean": -0.59}, {"site": "Bi", "mean": -5.28}], "infrared_active_frequencies_cm-1": [55, 90, 101], "permittivity_that_each_adds": [0.29, 12.5, 0.45], "other_optical_frequencies_cm-1": [], "highest_polar_longitudinal_frequency_cm-1": 109}, "ground_state": {"method": "r²SCAN+rVV10", "program": "dft", "energy_above_hull_meV_per_atom": 77, "magnetic_order": "none"}, "notes_on_the_results": {"notes": ["The least direct gap is only 0.72 eV in r²SCAN+rVV10, whose gaps are usually too narrow, and spin–orbit coupling is left out, so the electronic permittivity and the figures that follow from it may be far off.", "Of the 13.3 that the ions add to the mean permittivity, 12.5 comes from the vibration at 90 cm⁻¹ (kinetic energy 41% Bi, 38% Ba and 18% Sr). The lowest vibration that adds 0.1 or more is at 55 cm⁻¹ (77% Ag and 21% Bi), and adds 0.29. The polar vibrations' mean frequency, weighted by what each adds and taken over inverse squares, is 89 cm⁻¹.", "The lowest optical vibration's kinetic energy is 77% Ag and 21% Bi, and the highest one's 65% Sr and 35% Ba.", "The remaining notes are on the crystal's structure and ground state.", "In r²SCAN+rVV10, a gap as narrow as this crystal's is often half the real one, or less."]}, "run_times": {"this_property": ["r²SCAN+rVV10 finite-difference Γ-point phonons with their ground state (4 atoms, 7×7×7 k-mesh): 21 s on 16 vCPUs (Intel Xeon).", "r²SCAN DFPT permittivity and Born charges with their ground state (4 atoms, 7×7×7 k-mesh, 11×11×11 k-mesh for the density and further k-points of its own for the field's response): 2.7 min on 4 vCPUs (AMD EPYC).", "Together these used 16 vCPU-minutes."]}}